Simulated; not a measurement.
{"title": "Later ligand exchange, on hydroxylated hexagonal La₂O₃(0001), with 10.0 OH per nm²: first HfCl₄ binds at O–H and loses Cl as HCl; and in this step the grafted group loses Cl as HCl to another O–H", "sort": "later ligand exchange", "process": "Steps of this sort occur in a precursor's half-cycle of atomic layer deposition. These molecules and this surface are one of many combinations that were calculated for comparison, and need not be a working process.", "equation": "O–H* + O–HfCl₃* → (O)₂HfCl₂* + HCl", "notation": "A star marks what is bound to the surface. The atoms before a grafted atom count the surface's hydrogens that its ligands have taken, and it may be bonded to more.", "surface": "hydroxylated hexagonal La₂O₃(0001), with 10.0 OH per nm², carrying the product of O–H* + HfCl₄ → O–HfCl₃* + HCl. Its Hf atom is bonded to one O and two OH of the face's own", "molecules": ["HfCl₄, hafnium tetrachloride", "HCl, hydrogen chloride"], "series": [{"series": "on several surfaces: first HfCl₄ binds at X–H and loses Cl as HCl; and in this step the grafted group loses Cl as HCl to another X–H", "what_changes": "the surface", "here": "hydroxylated hexagonal La₂O₃(0001), with 10.0 OH per nm²"}, {"series": "on hydroxylated hexagonal La₂O₃(0001), with 10.0 OH per nm²: first MCl₄ binds at O–H and loses Cl as HCl; and in this step the grafted group loses Cl as HCl to another O–H", "what_changes": "the central atom M", "here": "Hf"}, {"series": "on hydroxylated hexagonal La₂O₃(0001), with 10.0 OH per nm²: first HfL₄ binds at O–H and loses L as HL; and in this step the grafted group loses L as HL to another O–H", "what_changes": "the ligand L", "here": "Cl"}, {"series": "on hydroxylated hexagonal La₂O₃(0001), with 10.0 OH per nm²: HfCl₄ loses one Cl after another, the first as it arrives from the gas", "what_changes": "the number of ligands already lost", "here": 1}], "method": {"slab": "The slab was cut from the bulk crystal, with 2 layers of five planes, of which the lowest is held. Water was split on it, at places that were sought with the learned potential PET-MAD and ranked in r²SCAN+rVV10. Its top layer is an oxyhydroxide, with one OH in twelve buried. Its back is bare and relaxed. The cell has r²SCAN+rVV10's own lattice constants. The ending has many forms. This is the lowest that a search found in this cell, and an adsorbate may bring about a lower one. For this record DFT relaxed all but the 45 held atoms of the slab's 111 (HfLa₃₆H₁₁O₆₀Cl₃), in a periodic cell of 11.79 by 11.79 Å at 120° (1.20 nm²) that is 27.5 Å high.", "dft": "Plane-wave PAW DFT in our DFT code, with a cutoff of 540 eV (around which the plane waves fade out), the Γ point alone, Gaussian smearing of 0.01 eV and a dipole correction. Each gas is one molecule in a box, at the same cutoff. Structures were converged on r²SCAN+rVV10's own forces, to 0.03 eV/Å unless a doubt says otherwise, by our optimiser, in which a learned potential only chooses the next point. Each energy is then a single point with a search for lower electronic states, magnetic ones included. The values in HSE06-D3(BJ), rev-vdW-DF2, RPBE and ωB97M-V are such single points on r²SCAN+rVV10's structures, and not those methods' own minima or saddles. RPBE has no dispersion term, so can put a state that dispersion binds, as it does a large adsorbed molecule, far too high.", "search": "Paths were searched with the potential PET-MAD (PET-MAD-S 1.6, learned from r²SCAN without spin), with D3(BJ) added. From 30 choices of reacting atoms it relaxed 225 poses with the bonds half made, tried to climb from 36 of them to saddles, and drove the bonds from 20 other starts, and found 16 paths, repeats included. The choices were of these sorts: at an OH bonded to one Hf and two La, with that group's own hydrogen; at an OH bonded to three La, with that group's own hydrogen; at an OH bonded to two La, with that group's own hydrogen; at an OH bonded to one Hf and two La, with the proton of a neighbour, an OH bonded to two La; at an OH bonded to one Hf and two La, with the proton of a neighbour, an OH bonded to three La; at an OH bonded to one Hf and two La, with the proton of a neighbour, an OH bonded to one Hf and two La; at an OH bonded to three La, with the proton of a neighbour, an OH bonded to two La. A second learned potential made 172 further searches for saddles. 6 of the lowest paths were then tried in DFT. The record gives one that runs downhill from the gas if there is one, and otherwise the lowest, preferring those without side reactions. Each saddle has a negative curvature in DFT, and was followed down on both sides. A lower path, or another reaction altogether, may exist.", "zero_point_terms": "They are harmonic, from the vibrations of 11 atoms at and around the reacting bonds, with all the others held. Each is for r²SCAN+rVV10's own states, and needn't suit a method whose value is between others.", "warnings": "The optimiser's points go through the program's interface for dynamics, which can warn of a trajectory's energy whenever the search jumps to an unrelated structure. A real change of electronic state at a given structure shows against its single point, and is then listed as a doubt."}, "known_errors": ["This sort of step missed our check against measurements. Against 4 measured apparent activation energies, of silanes with silica's OH and of water with Al–CH₃, with zero-point terms added, r²SCAN+rVV10 was off by 0.27 eV on average (31% of their mean size), and too low in 2. On the same structures the error was 0.26 eV (30%) in HSE06-D3(BJ), 0.28 eV (33%) in rev-vdW-DF2, 0.48 eV (56%) in RPBE. Of 5 differences over 0.3 eV between those cases, r²SCAN+rVV10 had the right sign in 3, and was off by 0.45 eV (55%) on average. One reference was measured in supercritical CO₂, and one is our slope through two measured rates. No barrier of a metal precursor, or on a nitride, was checked. As a rough test of energies, one molecule's ligand exchanges in r²SCAN+rVV10 released this share of a whole cycle's measured heat, which includes the film's condensation: 72% for Al₂O₃.", "In 97 random steps of this kind, searched with one potential, a second search with twice the tries found a path more than 0.1 eV lower, or one with no barrier, in 16, where barriers averaged 0.9 eV. Three slower ones hadn't ended, and neither search can find a mechanism that wasn't among its routes.", "On our structures, mostly of non-metals, VASP's single points repeated 133 of r²SCAN+rVV10's barriers to 0.008 eV on average (1% of their mean size), and 159 reaction energies to 0.012 eV (1%). A finer k-mesh moved such values by under 0.01 eV on average (under 1%), and by 0.17 eV at most.", "Energies are electronic ones, extrapolated to no smearing, with no zero-point, thermal or entropy terms and no spin–orbit coupling. They hold for this slab and coverage, and the slab's size wasn't varied for this case."], "doubts": ["Some of these results are doubtful; see the notes after them."], "reacting_bonds": {"site_and_mechanism": "at an OH bonded to one Hf and two La, with that group's own hydrogen", "bonds_to_form": ["H95–Cl109"], "bonds_to_break": ["O92–H95"], "bonds_free_to_break_or_stay": ["Hf108–Cl109"]}, "outcome": "One saddle was found on the path. The path's largest rise is from the surface before the step to the products apart.", "values": [{"quantity": "barrier"}, {"quantity": "reverse barrier"}, {"quantity": "largest rise", "definition": "Each method's own largest rise from one state to a later one, between the reactants and the products, among the states that it calculated. In r²SCAN+rVV10 it's from the surface before the step to the products apart.", "eV": {"r²SCAN+rVV10": 2.18, "HSE06-D3(BJ)": 2.15, "rev-vdW-DF2": 1.87, "RPBE": 1.4, "ωB97M-V": 2.31}, "agreement": "The slab's 4 methods with dispersion span 0.44 eV, or 20% of r²SCAN+rVV10's value.", "zero_point_term_to_add_eV": {"r²SCAN+rVV10": -0.17}}, {"quantity": "reaction energy", "definition": "The energy of the products apart less that of the surface before the step. It's negative where the step releases energy. The surface after was relaxed from this path's end, and may not be in its lowest form.", "eV": {"r²SCAN+rVV10": 2.18, "HSE06-D3(BJ)": 2.15, "rev-vdW-DF2": 1.87, "RPBE": 1.32, "ωB97M-V": 2.31}, "agreement": "The slab's 4 methods with dispersion agree on the sign, and span 0.44 eV, or 20% of r²SCAN+rVV10's value. RPBE, without dispersion, has the same sign as r²SCAN+rVV10.", "zero_point_term_to_add_eV": {"r²SCAN+rVV10": -0.17}}, {"quantity": "reaction energy to the lowest product found", "definition": "The same equation's energy, to the lowest product of a separate search over sites and conformers, which a learned potential proposed and DFT relaxed. No path to that product was calculated. This case's series take this value. Its route or site, before it relaxed: at an OH bonded to three La, with that group's own hydrogen.", "eV": {"r²SCAN+rVV10": 1.8, "HSE06-D3(BJ)": 1.76, "rev-vdW-DF2": 1.6, "RPBE": 1.18, "ωB97M-V": 1.84}, "agreement": "The slab's 4 methods with dispersion agree on the sign, and span 0.24 eV, or 13% of r²SCAN+rVV10's value. RPBE, without dispersion, has the same sign as r²SCAN+rVV10."}, {"quantity": "reaction energy before anything leaves", "definition": "The energy of the path's end less that of the surface before the step.", "eV": {"r²SCAN+rVV10": 1.69, "HSE06-D3(BJ)": 1.69, "rev-vdW-DF2": 1.46, "RPBE": 1.24, "ωB97M-V": 1.86}, "agreement": "The slab's 4 methods with dispersion agree on the sign, and span 0.40 eV, or 24% of r²SCAN+rVV10's value. RPBE, without dispersion, has the same sign as r²SCAN+rVV10.", "zero_point_term_to_add_eV": {"r²SCAN+rVV10": -0.13}}, {"quantity": "desorption energy of what leaves", "definition": "The energy of the products apart less that of the path's end. It includes the surface's relaxation afterwards, and no barrier to it was searched for.", "eV": {"r²SCAN+rVV10": 0.48, "HSE06-D3(BJ)": 0.46, "rev-vdW-DF2": 0.4, "RPBE": 0.07, "ωB97M-V": 0.44}, "agreement": "The slab's 4 methods with dispersion agree on the sign, and span 0.08 eV, or 17% of r²SCAN+rVV10's value. RPBE, without dispersion, has the same sign as r²SCAN+rVV10.", "zero_point_term_to_add_eV": {"r²SCAN+rVV10": -0.04}}], "states": {"about": "All of these are r²SCAN+rVV10's, unless a key names another method. An atom's number is its place in the cell, and a bonded neighbour is any atom within about 1.3 times the sum of the covalent radii, which at a saddle can be a mere contact. Energies count from the surface before the step, with any arriving gas far away. An imaginary wavenumber is from DFT's curvature along a direction that the optimiser's model gave, so its size is a lower limit. Stiff vibrations are the harmonic ones above 1300 cm⁻¹, of the atoms around the reacting bonds alone. A slab's gap and edges are those of the whole thin slab at its k-points, surface states and underside included, so they aren't the material's own. Where a molecule has no bound empty level, its LUMO is a state of its box. The dipole is the whole cell's, and is positive where its positive end is on top.", "in_order": [{"state": "the surface before the step", "is": "a minimum", "energy_eV": 0.0, "lengths_Å": {"H95–Cl109": 2.62, "O92–H95": 0.97, "Hf108–Cl109": 2.46}, "stiff_vibrations_per_cm": [3641, 3725], "bonded_neighbours_Å": {"O92": "H95 0.97, Hf108 2.17, La80 2.61, La73 2.70", "H95": "O92 0.97", "Cl109": "Hf108 2.46"}, "bader_charges_e": {"O92": -1.31, "H95": 0.58, "Hf108": 2.59, "Cl109": -0.73}, "gap_eV": {"r²SCAN+rVV10": 4.17, "HSE06-D3(BJ)": 5.05}, "band_edges_from_the_vacuum_eV": {"r²SCAN+rVV10": {"highest_filled": -6.35, "lowest_empty": -2.18}, "HSE06-D3(BJ)": {"highest_filled": -6.99, "lowest_empty": -1.94}}, "dipole_e_Å": -0.48}, {"state": "the path's start", "is": "a minimum", "energy_eV": 0.0, "lengths_Å": {"H95–Cl109": 2.62, "O92–H95": 0.97, "Hf108–Cl109": 2.46}}, {"state": "the saddle", "is": "a saddle", "energy_eV": 1.81, "lengths_Å": {"H95–Cl109": 1.29, "O92–H95": 2.76, "Hf108–Cl109": 2.94}, "angles_deg": {"O92–H95–Cl109": 108, "Hf108–Cl109–H95": 78}, "imaginary_wavenumber_per_cm": 209, "stiff_vibrations_per_cm": [2883, 3267], "bonded_neighbours_Å": {"O92": "Hf108 1.96, La73 2.47, La80 2.73", "H95": "Cl109 1.29", "Cl109": "H95 1.29, Hf108 2.94"}, "bader_charges_e": {"O92": -1.33, "H95": 0.33, "Hf108": 2.54, "Cl109": -0.31}, "gap_eV": {"r²SCAN+rVV10": 3.94, "HSE06-D3(BJ)": 4.67}, "dipole_e_Å": 0.01, "other_bonds_since_the_reactants": "La78–O100 parted"}, {"state": "the path's end", "is": "a minimum", "energy_eV": 1.69, "lengths_Å": {"H95–Cl109": 1.31, "O92–H95": 3.79, "Hf108–Cl109": 2.88}, "stiff_vibrations_per_cm": [2567, 3263], "bonded_neighbours_Å": {"O92": "Hf108 1.94, La73 2.46, La80 2.79, La77 2.96", "H95": "Cl109 1.31", "Cl109": "H95 1.31, Hf108 2.88"}, "bader_charges_e": {"O92": -1.32, "H95": 0.36, "Hf108": 2.54, "Cl109": -0.38}, "gap_eV": {"r²SCAN+rVV10": 4.17, "HSE06-D3(BJ)": 4.9}, "dipole_e_Å": 0.02, "other_bonds_since_the_reactants": "La78–O100 parted"}, {"state": "the surface after the step", "is": "a minimum", "stiff_vibrations_per_cm": [3470], "bonded_neighbours_Å": {"O92": "Hf108 1.95, La73 2.46, La80 2.75, La77 2.96"}, "bader_charges_e": {"O92": -1.33, "Hf108": 2.53}, "gap_eV": {"r²SCAN+rVV10": 4.18, "HSE06-D3(BJ)": 4.93}, "band_edges_from_the_vacuum_eV": {"r²SCAN+rVV10": {"highest_filled": -5.8, "lowest_empty": -1.63}, "HSE06-D3(BJ)": {"highest_filled": -6.41, "lowest_empty": -1.48}}, "dipole_e_Å": -0.11, "other_bonds_since_the_reactants": "La78–O100 parted"}, {"state": "the leaving gas", "is": "a molecule of HCl", "lengths_Å": {"H95–Cl109": 1.28}, "stiff_vibrations_per_cm": [2971], "bonded_neighbours_Å": {"H95": "Cl109 1.28", "Cl109": "H95 1.28"}, "bader_charges_e": {"H95": 0.29, "Cl109": -0.29}, "homo_lumo_gap_eV": {"r²SCAN+rVV10": 7.77, "HSE06-D3(BJ)": 8.29}}]}, "structures": {"about": "Positions in Å of the reacting groups and the atoms that hold them, with the vacuum along +z. The slab is periodic in its plane, so two bonded atoms may be printed a cell apart. The minima and saddles are r²SCAN+rVV10's."}, "notes_on_the_results": {"doubts": ["Another proposed path, which might be lower, came to nothing in DFT. It reacted in another way first.", "At the saddle none of the step's own bonds is clearly forming or breaking: each is either well beyond a bond's length or little changed by the unstable mode, in which H95 moves most. So it's either a very loose saddle or that of another motion on the way, such as a group's turning. Values that rest on it are this path's, and a better path may lie lower."]}, "run_times": ["search for the lowest product with the learned potential PET-MAD and D3(BJ), 2 runs (111 to 113 atoms): 302 to 424 s each on 16 vCPUs (Intel Xeon).", "first guesses at the step's saddles with the learned potential PET-MAD and D3(BJ), 2 runs (111 to 113 atoms): 500 to 503 s each on 16 vCPUs (AMD EPYC, Intel Xeon).", "relaxations with a learned potential, and not DFT, 2 runs (109 to 111 atoms): 19 to 35 s each on one shared H100.", "checks of the proposed structures with the learned potential PET-MAD and D3(BJ), 3 runs (111 to 113 atoms): 43 to 166 s each on 8 vCPUs (AMD EPYC).", "r²SCAN+rVV10 relaxation in our DFT code, with the learned potential PET-MAD choosing the steps, 11 runs (108 to 111 atoms): 50 to 215 s each on 16 vCPUs (AMD EPYC, Intel Xeon).", "r²SCAN+rVV10 single point in our DFT code, with a search for lower electronic states, 15 runs (108 to 111 atoms): 75 to 257 s each on 16 vCPUs (AMD EPYC, AMD EPYC 9R45, Intel Xeon, Intel Xeon 6975P-C).", "r²SCAN+rVV10 relaxation of a molecule in our DFT code, with the learned potential PET-MAD choosing the steps, 2 runs (2 to 5 atoms): 17 to 51 s each on 8 vCPUs (AMD EPYC, Intel Xeon).", "r²SCAN+rVV10 single point of a molecule in our DFT code, with a search for lower electronic states, 2 runs (2 to 5 atoms): 31 to 53 s each on 8 vCPUs (AMD EPYC, Intel Xeon).", "search for the step's paths with the learned potential PET-MAD and D3(BJ) (111 atoms): 3,876 s on 16 vCPUs (Intel Xeon).", "searches for saddles and their ends with a learned potential, and not DFT, 3 runs (111 atoms): 53 to 401 s each on one shared H100.", "turning groups about their bonds, with no energies: 2 s on 4 vCPUs (Intel Xeon).", "r²SCAN+rVV10 search for saddles and their ends in our DFT code, with the learned potential PET-MAD choosing the steps (111 atoms): 2,857 s on 16 vCPUs (AMD EPYC).", "rev-vdW-DF2 single point in our DFT code, with a search for lower electronic states, 2 runs (109 to 111 atoms): 58 to 67 s each on 16 vCPUs (AMD EPYC).", "RPBE single point in our DFT code, with a search for lower electronic states, 2 runs (109 to 111 atoms): 46 to 94 s each on 16 vCPUs (AMD EPYC, Intel Xeon).", "HSE06-D3(BJ) single point in our DFT code, with a search for lower electronic states, 2 runs (109 to 111 atoms): 19 to 22 s each on one H100.", "ωB97M-V single point in our DFT code, with a search for lower electronic states, 2 runs (109 to 111 atoms): 35 to 46 s each on one H100.", "rev-vdW-DF2 single point of a molecule in our DFT code, with a search for lower electronic states (2 atoms): 50 s on 8 vCPUs (Intel Xeon).", "RPBE single point of a molecule in our DFT code, with a search for lower electronic states (2 atoms): 26 s on 8 vCPUs (Intel Xeon).", "HSE06-D3(BJ) single point of a molecule in our DFT code, with a search for lower electronic states (2 atoms): 50 s on 8 vCPUs (Intel Xeon).", "ωB97M-V single point of a molecule in our DFT code, with a search for lower electronic states (2 atoms): 140 s on 8 vCPUs (Intel Xeon).", "rev-vdW-DF2 single points on 3 structures in our DFT code, with a search for lower electronic states (111 atoms): 489 s on 16 vCPUs (Intel Xeon).", "RPBE single points on 3 structures in our DFT code, with a search for lower electronic states (111 atoms): 301 s on 16 vCPUs (Intel Xeon).", "HSE06-D3(BJ) single points on 3 structures in our DFT code, with a search for lower electronic states (111 atoms): 59 s on one H100.", "ωB97M-V single points on 3 structures in our DFT code, with a search for lower electronic states (111 atoms): 92 s on one H100.", "r²SCAN+rVV10 force constants by finite differences in our DFT code, 4 runs (109 to 111 atoms): 471 to 1,277 s each on 16 vCPUs (AMD EPYC, Intel Xeon).", "r²SCAN+rVV10 force constants by finite differences in our DFT code (2 atoms): 131 s on 8 vCPUs (Intel Xeon)."]}